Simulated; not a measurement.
{"formula": "CH4N5Cl", "space_group": "Cc", "property": "refractive index and optical absorption", "method": {"name": "r²SCAN+rVV10 by independent particles, moved to HSE06's gap, without excitons, local fields, phonons or spin–orbit coupling", "program": "dft", "known_error": "In our tests on three crystals of molecules or rare-gas atoms the refractive index was 6 to 9% too high, partly because their relaxed cells are denser than the measured ones."}, "notes": ["Local fields, which are strong in a molecule or a molecular ion, would lower the index most along its bonds, and can halve the birefringence.", "The onsets rest on HSE06's gap, which is too narrow in such crystals, and leave out excitons, which lower a real edge and so take back much of that error, or reverse it. In our two tests, that gap lay 0.3 and 0.4 eV above the measured edge of absorption.", "Coordinates of k are in the reciprocal axes of the conventional cell.", "The remaining notes are on the crystal's structure and ground state.", "In a crystal of molecules, the gap in r²SCAN+rVV10 was typically 35 to 45% narrower than by G₀W₀ in our tests."], "structure": {"cell": {"a": 4.906, "b": 10.819, "c": 9.474, "beta": 95.76}, "sites": [["C", "4a", 0, 0.0547, 0], ["H", "4a", 0.1629, 0.2233, 0.0303], ["H", "4a", 0.2023, 0.4946, 0.1189], ["H", "4a", 0.2807, 0.1418, 0.8875], ["H", "4a", 0.2975, 0.3473, 0.6361], ["N", "4a", 0.1755, 0.1426, 0.9758], ["N", "4a", 0.2057, 0.086, 0.3745], ["N", "4a", 0.3139, 0.4314, 0.5893], ["N", "4a", 0.3756, 0.1256, 0.3177], ["N", "4a", 0.4979, 0.4408, 0.9331], ["Cl", "4a", 0.4713, 0.156, 0.6944]], "relaxed_in": "r²SCAN+rVV10", "starting_structure": "a measured one from the Crystallography Open Database"}, "values": {"refractive_index_at_long_wavelengths": 1.72, "electronic_permittivity": 2.95, "refractive_index_at_589_nm": 1.75, "refractive_index_at_589_nm_by_polarisation": {"at 40° from c": 1.5, "along b": 1.7, "at 35° from a": 2.02}, "birefringence_at_long_wavelengths": 0.473, "birefringence_at_589_nm": 0.512, "abbe_number": 30, "onset_of_direct_absorption_at_1_per_μm_eV": 5.09, "onset_above_band_gap_eV": 0.09, "onset_of_direct_absorption_at_10_per_μm_eV": 5.31, "direct_absorption_at_589_nm_per_μm": 0, "efficiency_of_an_ideal_solar_cell_0.5_μm_thick_by_direct_absorption_percent": 0.0}, "ground_state": {"method": "r²SCAN+rVV10", "program": "dft", "energy_above_hull_meV_per_atom": 262, "magnetic_order": "none"}, "notes_on_the_results": {"notes": ["Every transition is moved up by 1.08 eV, which makes the least direct gap 5.08 eV, as in HSE06. The band gap in HSE06 is 4.99 eV, and without phonons nothing is absorbed between the two.", "The transition across r²SCAN+rVV10's least direct gap, at the zone-boundary point k = (0.5, 0.5, 0), is weak: its Kane energy 2|p|²/m is 0.13 eV, as a mean over polarisations. The first transition at that point whose mean Kane energy is 1 eV or more lies 0.98 eV higher.", "The polarisations' onsets lie close together: their spread, from where one reaches 1 per μm to where all do, is 0.04 eV.", "Up to 12 eV, the mean ε₂, smoothed by 0.1 eV, has peaks of 4.9 at 6.5 eV, 3.1 at 7.8 eV, 1.9 at 8.8 eV and 2.7 at 10.9 eV.", "The remaining notes are on the crystal's structure and ground state.", "Its volume ends 6% smaller than in the measured structure from which it began. The calculation leaves out thermal and zero-point expansion."]}, "run_times": {"this_property": ["HSE06 single point with band energies (22 atoms, 24 k-points, bands at 4 k-points): 19 s on 16 vCPUs (AMD EPYC).", "r²SCAN+rVV10 single point with independent-particle optics (22 atoms, 75 k-points, 98 bands, k·p interpolation between the k-points): 17 s on 16 vCPUs (AMD EPYC).", "r²SCAN+rVV10 single point with independent-particle optics (22 atoms, 75 k-points, 1 k-point for the optics, 36 empty bands): 18 s on 16 vCPUs (Intel Xeon).", "Together these used 14 vCPU-minutes."]}}